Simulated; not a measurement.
{"series": "Ions by the loss of I from SnIX, in the gas", "what_changes": "the ligand X", "about": "These values are gathered from the members' own records, and the series may have further members that aren't given here. A pair of members is compared in the methods that have both. The methods disagree on it if two put it in opposite orders, each by more than any stated margin, and it's otherwise too close to tell if one is within that margin. Signs are counted likewise. A percentage is null where the mean size is within the margin. Agreement between methods doesn't show that they're right.", "quantities": [{"quantity": "the threshold at 0 K of dissociative attachment, with the electron on what is lost, in eV", "methods_and_checks": ["A threshold is the least energy that an electron has to bring for the parts at rest, with no barrier or resonance calculated, and a negative one means that the step gives out energy. Single points in PySCF, in a triple-zeta basis with diffuse functions (quadruple zeta for CCSD(T)), on ωB97X-D3(BJ) structures, with a shared spin–orbit shift and, unless the value is vertical, zero-point energy. A member may never have been made. Each ion has the lowest form that any start reached. Other isomers weren't searched for, and may lie lower. Thresholds of attachment aren't checked against measurements."], "members": [{"member": "e⁻ + SnHI → SnH + I⁻ (X = H)", "ωB97M-V": -0.34, "PBE0-D3(BJ)": -0.22, "r²SCAN-D4": -0.27, "B2GP-PLYP-D3(BJ)": -0.16, "CCSD(T)": -0.32}, {"member": "e⁻ + SnMeI → SnMe + I⁻ (X = Me)", "ωB97M-V": -0.22, "PBE0-D3(BJ)": -0.12, "r²SCAN-D4": -0.17, "B2GP-PLYP-D3(BJ)": -0.04, "CCSD(T)": -0.19}, {"member": "e⁻ + SnFI → SnF + I⁻ (X = F)", "ωB97M-V": -0.24, "PBE0-D3(BJ)": -0.13, "r²SCAN-D4": -0.14, "B2GP-PLYP-D3(BJ)": -0.06, "CCSD(T)": -0.2}, {"member": "e⁻ + SnClI → SnCl + I⁻ (X = Cl)", "ωB97M-V": -0.34, "PBE0-D3(BJ)": -0.21, "r²SCAN-D4": -0.25, "B2GP-PLYP-D3(BJ)": -0.14, "CCSD(T)": -0.29}, {"member": "e⁻ + SnBrI → SnBr + I⁻ (X = Br)", "ωB97M-V": -0.37, "PBE0-D3(BJ)": -0.24, "r²SCAN-D4": -0.28, "B2GP-PLYP-D3(BJ)": -0.17, "CCSD(T)": -0.32}, {"member": "e⁻ + SnI2 → SnI + I⁻ (X = I)", "ωB97M-V": -0.41, "PBE0-D3(BJ)": -0.28, "r²SCAN-D4": -0.34, "B2GP-PLYP-D3(BJ)": -0.21, "CCSD(T)": -0.38}], "agreement": {"margin": 0.05, "all methods": {"on_each_member's_sign": {"agree": 5, "disagree": 0, "too_close_to_tell": 1}, "on_each_pair's_order": {"agree": 9, "disagree": 0, "too_close_to_tell": 6}}, "PBE0-D3(BJ) against ωB97M-V": {"on_each_member's_sign": {"agree": 6, "disagree": 0}, "on_each_pair's_order": {"agree": 10, "disagree": 0, "too_close_to_tell": 5}, "mean_difference": 0.12, "mean_absolute_difference_as_percent_of_the_mean_size": 37.5, "mean_absolute_difference_in_changes_between_members_as_percent_of_their_mean_size": 16.4}, "r²SCAN-D4 against ωB97M-V": {"on_each_member's_sign": {"agree": 6, "disagree": 0}, "on_each_pair's_order": {"agree": 10, "disagree": 0, "too_close_to_tell": 5}, "mean_difference": 0.0783, "mean_absolute_difference_as_percent_of_the_mean_size": 24.5, "mean_absolute_difference_in_changes_between_members_as_percent_of_their_mean_size": 24.6}, "B2GP-PLYP-D3(BJ) against ωB97M-V": {"on_each_member's_sign": {"agree": 5, "disagree": 0, "too_close_to_tell": 1}, "on_each_pair's_order": {"agree": 9, "disagree": 0, "too_close_to_tell": 6}, "mean_difference": 0.19, "mean_absolute_difference_as_percent_of_the_mean_size": 59.4, "mean_absolute_difference_in_changes_between_members_as_percent_of_their_mean_size": 13.4}, "CCSD(T) against ωB97M-V": {"on_each_member's_sign": {"agree": 6, "disagree": 0}, "on_each_pair's_order": {"agree": 10, "disagree": 0, "too_close_to_tell": 5}, "mean_difference": 0.0367, "mean_absolute_difference_as_percent_of_the_mean_size": 11.5, "mean_absolute_difference_in_changes_between_members_as_percent_of_their_mean_size": 16.4}}}, {"quantity": "the threshold at 0 K of dissociative ionisation, in eV", "methods_and_checks": ["A threshold is the least energy that an electron has to bring for the parts at rest, with no barrier or resonance calculated, and a negative one means that the step gives out energy. Single points in PySCF, in a triple-zeta basis with diffuse functions (quadruple zeta for CCSD(T)), on ωB97X-D3(BJ) structures, with a shared spin–orbit shift and, unless the value is vertical, zero-point energy. A member may never have been made. Each ion has the lowest form that any start reached. Other isomers weren't searched for, and may lie lower. The check that follows covers only the members that are marked as within it. On 16 measured thresholds of dissociative ionisation (of halomethanes, three hydrides and three carbonyls), ωB97M-V is off by a mean of 0.25 eV (2.1%), which passes the limit of 3% that was set beforehand, as do its trends."], "members": [{"member": "e⁻ + SnHI → SnH⁺ + I + 2 e⁻ (X = H)", "ωB97M-V": 9.85, "PBE0-D3(BJ)": 10.1, "r²SCAN-D4": 10.2, "B2GP-PLYP-D3(BJ)": 10.02, "CCSD(T)": 9.93}, {"member": "e⁻ + SnMeI → SnMe⁺ + I + 2 e⁻ (X = Me)", "ωB97M-V": 9.43, "PBE0-D3(BJ)": 9.63, "r²SCAN-D4": 9.71, "B2GP-PLYP-D3(BJ)": 9.59, "CCSD(T)": 9.52}, {"member": "e⁻ + SnFI → SnF⁺ + I + 2 e⁻ (X = F)", "ωB97M-V": 9.91, "PBE0-D3(BJ)": 10.13, "r²SCAN-D4": 10.2, "B2GP-PLYP-D3(BJ)": 10.07, "CCSD(T)": 9.98}, {"member": "e⁻ + SnClI → SnCl⁺ + I + 2 e⁻ (X = Cl)", "ωB97M-V": 9.74, "PBE0-D3(BJ)": 9.95, "r²SCAN-D4": 10.0, "B2GP-PLYP-D3(BJ)": 9.9, "CCSD(T)": 9.81}, {"member": "e⁻ + SnBrI → SnBr⁺ + I + 2 e⁻ (X = Br)", "ωB97M-V": 9.66, "PBE0-D3(BJ)": 9.85, "r²SCAN-D4": 9.89, "B2GP-PLYP-D3(BJ)": 9.79, "CCSD(T)": 9.71}, {"member": "e⁻ + SnI2 → SnI⁺ + I + 2 e⁻ (X = I)", "ωB97M-V": 9.54, "PBE0-D3(BJ)": 9.71, "r²SCAN-D4": 9.73, "B2GP-PLYP-D3(BJ)": 9.64, "CCSD(T)": 9.54}], "agreement": {"margin": 0.05, "all methods": {"on_each_member's_sign": {"agree": 6, "disagree": 0}, "on_each_pair's_order": {"agree": 13, "disagree": 0, "too_close_to_tell": 2}}, "PBE0-D3(BJ) against ωB97M-V": {"on_each_member's_sign": {"agree": 6, "disagree": 0}, "on_each_pair's_order": {"agree": 14, "disagree": 0, "too_close_to_tell": 1}, "mean_difference": 0.207, "mean_absolute_difference_as_percent_of_the_mean_size": 2.1, "mean_absolute_difference_in_changes_between_members_as_percent_of_their_mean_size": 14.7}, "r²SCAN-D4 against ωB97M-V": {"on_each_member's_sign": {"agree": 6, "disagree": 0}, "on_each_pair's_order": {"agree": 13, "disagree": 0, "too_close_to_tell": 2}, "mean_difference": 0.267, "mean_absolute_difference_as_percent_of_the_mean_size": 2.8, "mean_absolute_difference_in_changes_between_members_as_percent_of_their_mean_size": 29.3}, "B2GP-PLYP-D3(BJ) against ωB97M-V": {"on_each_member's_sign": {"agree": 6, "disagree": 0}, "on_each_pair's_order": {"agree": 13, "disagree": 0, "too_close_to_tell": 2}, "mean_difference": 0.147, "mean_absolute_difference_as_percent_of_the_mean_size": 1.5, "mean_absolute_difference_in_changes_between_members_as_percent_of_their_mean_size": 12.9}, "CCSD(T) against ωB97M-V": {"on_each_member's_sign": {"agree": 6, "disagree": 0}, "on_each_pair's_order": {"agree": 13, "disagree": 0, "too_close_to_tell": 2}, "mean_difference": 0.06, "mean_absolute_difference_as_percent_of_the_mean_size": 0.6, "mean_absolute_difference_in_changes_between_members_as_percent_of_their_mean_size": 15.8}}}, {"quantity": "the threshold at 0 K of dissociative attachment, with the electron on what remains, in eV", "methods_and_checks": ["A threshold is the least energy that an electron has to bring for the parts at rest, with no barrier or resonance calculated, and a negative one means that the step gives out energy. Single points in PySCF, in a triple-zeta basis with diffuse functions (quadruple zeta for CCSD(T)), on ωB97X-D3(BJ) structures, with a shared spin–orbit shift and, unless the value is vertical, zero-point energy. A member may never have been made. Each ion has the lowest form that any start reached. Other isomers weren't searched for, and may lie lower. Thresholds of attachment aren't checked against measurements."], "members": [{"member": "e⁻ + SnHI → SnH⁻ + I (X = H)", "ωB97M-V": 1.5, "PBE0-D3(BJ)": 1.54, "r²SCAN-D4": 1.42, "B2GP-PLYP-D3(BJ)": 1.67, "CCSD(T)": 1.45}, {"member": "e⁻ + SnMeI → SnMe⁻ + I (X = Me)", "ωB97M-V": 1.88, "PBE0-D3(BJ)": 1.92, "r²SCAN-D4": 1.8, "B2GP-PLYP-D3(BJ)": 2.03, "CCSD(T)": 1.82}, {"member": "e⁻ + SnFI → SnF⁻ + I (X = F)", "ωB97M-V": 1.63, "PBE0-D3(BJ)": 1.69, "r²SCAN-D4": 1.64, "B2GP-PLYP-D3(BJ)": 1.8, "CCSD(T)": 1.63}, {"member": "e⁻ + SnClI → SnCl⁻ + I (X = Cl)", "ωB97M-V": 1.28, "PBE0-D3(BJ)": 1.38, "r²SCAN-D4": 1.31, "B2GP-PLYP-D3(BJ)": 1.47, "CCSD(T)": 1.28}, {"member": "e⁻ + SnBrI → SnBr⁻ + I (X = Br)", "ωB97M-V": 1.19, "PBE0-D3(BJ)": 1.3, "r²SCAN-D4": 1.23, "B2GP-PLYP-D3(BJ)": 1.39, "CCSD(T)": 1.18}, {"member": "e⁻ + SnI2 → SnI⁻ + I (X = I)", "ωB97M-V": 1.04, "PBE0-D3(BJ)": 1.16, "r²SCAN-D4": 1.08, "B2GP-PLYP-D3(BJ)": 1.26, "CCSD(T)": 1.03}], "agreement": {"margin": 0.05, "all methods": {"on_each_member's_sign": {"agree": 6, "disagree": 0}, "on_each_pair's_order": {"agree": 15, "disagree": 0}}, "PBE0-D3(BJ) against ωB97M-V": {"on_each_member's_sign": {"agree": 6, "disagree": 0}, "on_each_pair's_order": {"agree": 15, "disagree": 0}, "mean_difference": 0.0783, "mean_absolute_difference_as_percent_of_the_mean_size": 5.5, "mean_absolute_difference_in_changes_between_members_as_percent_of_their_mean_size": 11.3}, "r²SCAN-D4 against ωB97M-V": {"on_each_member's_sign": {"agree": 6, "disagree": 0}, "on_each_pair's_order": {"agree": 15, "disagree": 0}, "mean_difference": -0.00667, "mean_absolute_difference_as_percent_of_the_mean_size": 3.3, "mean_absolute_difference_in_changes_between_members_as_percent_of_their_mean_size": 17.1}, "B2GP-PLYP-D3(BJ) against ωB97M-V": {"on_each_member's_sign": {"agree": 6, "disagree": 0}, "on_each_pair's_order": {"agree": 15, "disagree": 0}, "mean_difference": 0.183, "mean_absolute_difference_as_percent_of_the_mean_size": 12.9, "mean_absolute_difference_in_changes_between_members_as_percent_of_their_mean_size": 8.0}, "CCSD(T) against ωB97M-V": {"on_each_member's_sign": {"agree": 6, "disagree": 0}, "on_each_pair's_order": {"agree": 15, "disagree": 0}, "mean_difference": -0.0217, "mean_absolute_difference_as_percent_of_the_mean_size": 1.5, "mean_absolute_difference_in_changes_between_members_as_percent_of_their_mean_size": 7.8}}}]}